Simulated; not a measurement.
{"formula": "CdZnSeS", "space_group": "P3m1", "property": "Seebeck coefficient against doping and temperature", "of": {"carriers": "electrons"}, "method": {"name": "Boltzmann equation at a constant relaxation time, on HSE06's bands with spin–orbit coupling, as our own script fitted them to its levels and r²SCAN's", "program": "The DFT code and BoltzTraP2 26.3.1", "known_error": "In our only tests with gaps over 1 eV in r²SCAN, on three oxides and TiCoSb, whose gaps reach 2.2 eV, it fell short of all 14 measured coefficients, typically by a third."}, "notes": ["BoltzTraP2 interpolated the bands from 104 k-points that symmetry leaves distinct, and misses further points near the edges by about 1 meV.", "Each mass is that of one parabolic band with as many electrons and the same conductivity or Seebeck coefficient.", "The values without an axis are for grains of all orientations side by side.", "While one sign of carrier conducts, the coefficient depends on how the relaxation time changes with energy, and not on its length. The second set of values has scattering in proportion to the density of states, which in doped crystals missed measurements by more, nearly always falling short, and sometimes had the wrong sign.", "The highest power factor is sought among the dopings of 10¹⁷ to 10²¹ per cm³ that give the coefficient the carriers' own sign, and leave the Fermi level within 0.5 eV of the gap.", "Doping only moves the Fermi level in the static crystal's bands, which is crude at 10²¹ per cm³. Phonon drag and polarons are left out, and whether the crystal can be so doped or so heated isn't calculated.", "The remaining notes are on the crystal's structure and ground state.", "The gap in r²SCAN is typically 20 to 30% too narrow, by our tests."], "caution": "Some of these results are doubtful; see the notes after them.", "structure": {"cell": {"a": 4.074, "c": 6.691}, "sites": [["Cd", "1a", 0, 0, 0], ["Zn", "1b", "1/3", "2/3", 0.4852], ["Se", "1a", 0, 0, 0.6043], ["S", "1b", "1/3", "2/3", 0.1374]], "relaxed_in": "r²SCAN", "starting_structure": "a calculated one from the Open Quantum Materials Database"}, "values": {"net_doping_per_cm3": [1e+18, 1e+19, 1e+20, 1e+21], "seebeck_coefficient_microvolt_per_K": {"300 K": [-255, -95, -25, null], "600 K": [-345, -163, -49, null], "900 K": [-400, -211, -73, null]}, "seebeck_coefficient_with_scattering_by_density_of_states_microvolt_per_K": {"300 K": [-207, -61, -9, null], "600 K": [-292, -116, -19, null], "900 K": [-343, -157, -31, null]}, "seebeck_coefficient_by_axis_microvolt_per_K": {"a": {"300 K": [-255, -95, -25, null], "600 K": [-345, -162, -49, null], "900 K": [-400, -210, -72, null]}, "c": {"300 K": [-256, -95, -25, null], "600 K": [-346, -164, -50, null], "900 K": [-402, -213, -74, null]}}, "conductivity_over_relaxation_time_1e18_per_ohm_m_s": {"300 K": [0.18, 1.7, 13, null], "600 K": [0.17, 1.6, 13, null], "900 K": [0.16, 1.5, 12, null]}, "conductivity_over_relaxation_time_by_axis_1e18_per_ohm_m_s": {"a": {"300 K": [0.17, 1.6, 12, null], "600 K": [0.16, 1.5, 12, null], "900 K": [0.15, 1.5, 12, null]}, "c": {"300 K": [0.19, 1.8, 14, null], "600 K": [0.18, 1.7, 14, null], "900 K": [0.17, 1.7, 14, null]}}, "fermi_level_above_the_conduction_band_bottom_eV": {"300 K": [0.0, 0.1, 0.43, null], "600 K": [-0.07, 0.08, 0.42, null], "900 K": [-0.16, 0.04, 0.41, null]}, "conductivity_mass_in_electron_masses": {"300 K": [0.16, 0.17, 0.22, null], "600 K": [0.17, 0.18, 0.22, null], "900 K": [0.18, 0.19, 0.23, null]}, "seebeck_mass_in_electron_masses": {"300 K": [0.15, 0.16, 0.18, null], "600 K": [0.16, 0.16, 0.18, null], "900 K": [0.16, 0.16, 0.18, null]}, "highest_power_factor_over_relaxation_time_1e10_W_per_m_K2_s": {"300 K": 1.6, "600 K": 4.3, "900 K": 7.8}, "doping_at_that_power_factor_per_cm3": {"300 K": 5e+18, "600 K": 2e+19, "900 K": 3e+19}, "seebeck_coefficient_at_that_power_factor_microvolt_per_K": {"300 K": -133, "600 K": -135, "900 K": -136}, "gap_of_these_bands_eV": 2.15}, "ground_state": {"method": "r²SCAN", "program": "dft", "energy_above_hull_meV_per_atom": 41, "magnetic_order": "none"}, "notes_on_the_results": {"notes": ["The bands are r²SCAN's, corrected by a fit to HSE06's own levels at 59 k-points. Near the edges the fit misses a point that is left out of it by about 1 meV, on average.", "The bands have a gap of 2.15 eV, against a gap of 1.62 eV in r²SCAN with spin–orbit coupling.", "Within 0.3 eV of their bottom, the conduction bands have minima at Γ (one valley).", "A null Seebeck coefficient at one doping is where the Fermi level would lie over 0.5 eV beyond the gap, which wasn't calculated."]}, "run_times": {"this_property": ["r²SCAN+SOC single point with band energies, 6 runs (4 atoms, 144 k-points): from 16 s (bands at 4 k-points) to 29 s (bands at 59 k-points) on 4 vCPUs (Intel Xeon), summing to 2.1 min.", "Gaussian-process model of a hybrid's correction to the bands, 3 runs: 2 s each on 4 vCPUs (AMD EPYC), summing to 6 s.", "HSE06+SOC single point with band energies, 2 runs (4 atoms, 75 k-points, light settings): 64 s (bands at 20 k-points) and 70 s (bands at 27 k-points) on 16 vCPUs.", "BoltzTraP2, band interpolation and Boltzmann transport (4 atoms, 12 bands, 104 irreducible k-points): 22 s on 4 vCPUs (AMD EPYC).", "BoltzTraP2, band interpolation and search for valleys (4 atoms, 12 bands, 104 irreducible k-points): 21 s on 4 vCPUs (AMD EPYC).", "Together these used 48 vCPU-minutes."]}}